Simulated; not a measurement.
{"formula": "CaLaNS", "space_group": "R3m", "property": "electric field gradients and quadrupole couplings", "method": {"name": "r²SCAN", "program": "dft", "known_error": "In our tests on 74 crystals, 83 quadrupole couplings of various elements lay typically 10% from the measured ones, and within 25% four times in five, though small ones can be far off."}, "notes": ["The gradients are for atoms at rest. Vzz is the tensor's principal value of largest size. A coupling is the size of eQVzz/h, for the isotope's tabulated quadrupole moment Q (Stone, IAEA, INDC(NDS)-0833, 2021).", "The remaining notes are on the crystal's structure and ground state.", "The gap in r²SCAN is typically 20 to 30% too narrow, by our tests."], "values": {"sites": {"Ca": {"Vzz_1e21_V_per_m2": -0.24, "asymmetry": 0.0, "isotope": "43Ca", "quadrupole_coupling_size_MHz": 0.242, "highest_NQR_line_MHz": 0.052}, "La": {"Vzz_1e21_V_per_m2": 6.64, "asymmetry": 0.0, "isotope": "139La", "quadrupole_coupling_size_MHz": 33.1, "highest_NQR_line_MHz": 7.08}, "N": {"Vzz_1e21_V_per_m2": 1.09, "asymmetry": 0.0, "Vzz_axis": "along c", "isotope": "14N", "quadrupole_coupling_size_MHz": 0.537, "highest_NQR_line_MHz": 0.403}, "S": {"Vzz_1e21_V_per_m2": 1.31, "asymmetry": 0.0, "isotope": "33S", "quadrupole_coupling_size_MHz": 2.21, "highest_NQR_line_MHz": 1.1}}}, "structure": {"cell": {"a": 3.855, "c": 19.351}, "sites": [["Ca", "3a", 0, 0, 0], ["La", "3a", 0, 0, 0.4754], ["N", "3a", 0, 0, 0.7494], ["S", "3a", 0, 0, 0.2471]], "relaxed_in": "r²SCAN", "starting_structure": "a calculated one from the Alexandria database"}, "ground_state": {"method": "r²SCAN", "program": "dft", "energy_above_hull_meV_per_atom": 65, "magnetic_order": "none"}, "notes_on_the_results": {"notes": ["By Löwdin's projections, N's p orbital along the axis of Vzz holds 1.39 electrons, and the two across it 1.41 each on average. These counts move charge from anions to cations, so they compare only between sites with like neighbours, and to about 0.03 electron. In our tests an imbalance of under 0.2 electron followed the gradient poorly."]}, "run_times": {"this_property": ["r²SCAN single point with electric field gradients (4 atoms, 500 k-points): 6 s on 4 vCPUs (AMD EPYC).", "r²SCAN single point (4 atoms, 500 k-points): 6 s on 4 vCPUs (AMD EPYC).", "Together these used 48 vCPU-seconds."]}}